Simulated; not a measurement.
{"material": "amorphous SiO₂/largely crystalline HfO₂ with an oxide layer of 50% Mo and 50% Pm", "family": "dipole layers between amorphous silica and largely crystalline hafnia", "design": {"dopant": "Mo", "codopant": "Pm", "share": 50}, "added_cations_1e14_per_cm2": {"Mo": 3.63, "Pm": 3.63}, "method": "Learned potentials made this structure. NEP89 quenched the two films, and PET-MAD relaxed them, and then, with every mass set to 25 u, melted the middle of the stack at 5000 K, held it at 3200 K for 4.5 ps, cooled it to 1400 K in 9 ps and then to 100 K, and relaxed it. r²SCAN in our DFT code at 500 eV (PAW, Γ point, dipole correction) then relaxed it for up to 12 steps, towards 0.12 eV/Å. Atoms tagged 0 stayed where the potentials put them, and those tagged 2 moved as one body. The undoped stacks' and crystalline oxides' values were calculated beforehand in our DFT code, with the same PAW files. A threshold shift is the vacuum step of a blank, which is the same stack with a layer of HfO₂, less this stack's. The learned potential is poor for open 4f shells, so it melted La in place of Pm, and only the DFT relaxation tells the two apart. There Pm is trivalent, with its 4f electrons held in the core, so their levels are left out of the gap.", "check_against_measurements": "This method missed its check: for six elements, differences between mean shifts were 0.32 V off, where 0.25 was allowed and predicting no change gives 0.44. That supports a large change's direction, and not its size. The other quantities are unchecked. No measured shift was compared for Mo. No measured shift was compared for Pm.", "limits": "There is no silicon channel, gate metal or fixed charge, and the layer was put at the interface by hand. The potentials have no explicit long-range electrostatics. PET-MAD's energies favour large dipoles more than r²SCAN's do, so it probably exaggerates differences between layers. The slab's free faces can set its gap. The melt's height is fixed by an assumed volume for each oxide, which the added thickness mostly repeats.", "note": "This is one small glass. Its step scatters from glass to glass by 0.6 to 1.2 V, depending on the layer, so only the mean of many is a prediction. A state's shares are as our DFT code divides it among the atoms, and another division would give other shares.", "caution": "Some of these results are doubtful; see the notes after them.", "zero_of_the_shifts": "The blank only adds HfO₂ to HfO₂, which should shift nothing, yet its vacuum step lies 0.26 ± 0.05 V from that of the stack with no layer, for an unknown cause. So the zero of these shifts is unsure by about that much, and those from the blank were mostly more negative than the measured ones.", "threshold_shift_of_all_cells_V": {"mean": -0.366, "standard_error": 0.074, "cells": 124, "mean_from_the_stack_with_no_layer": -0.095}, "r2SCAN": {"vacuum_step_hafnia_less_silica_eV": -1.04, "slab_gap_eV": 2.693, "highest_filled_state_shares": {"O": 0.95, "Si": 0.0, "Hf": 0.04, "Pm": 0.0, "Mo": 0.0}, "lowest_empty_state_shares": {"O": 0.36, "Si": 0.0, "Hf": 0.02, "Pm": 0.03, "Mo": 0.59}, "threshold_shift_V": 0.013, "largest_force_left_eV_per_angstrom": 0.115, "dopants": {"Mo": {"effective_coordination_number": 3.91, "oxygen_bond_angstrom": 1.777, "share_of_its_oxygens_on_Si": 0.12, "share_of_its_oxygens_on_Hf": 0.24}, "Pm": {"effective_coordination_number": 5.81, "oxygen_bond_angstrom": 2.383, "share_of_its_oxygens_on_Si": 0.18, "share_of_its_oxygens_on_Hf": 0.36}}, "Si_O_Si_bridges": 46, "oxygens_on_one_Si": 4, "O_O_bonds": 0}, "structure_from_the_learned_potentials": {"cell_angstrom": [10.5, 10.5, 30.0], "elements": "O Si O Si O O O O O O Si O Si O O O O Si O Si O O O Si O O Si O O O O Si Si Si O O Si O Si O O O O O O O Si Si Si O Si O Si Si O Si O O O O Si O Si Si O O O O O O Si O O Hf O O O O O O O Hf O O Hf O O Hf Hf Hf Hf O O O O O Hf O O O O O Hf O Hf Hf Hf O Hf O Hf Hf O O O Hf O Hf Hf O O O O Hf O O O O O O Hf O O Hf O O Hf O O Hf Hf O O O Pm O O O O O Mo O Mo O Pm O O O Pm Pm O Mo O O O Mo O O O O", "tags": "10001100010110110101101110011001111100011100111000100111100001000000010011211212221112221112221121211221212112211211211221221222211222112112221111111111111111111111111111", "positions_angstrom": [[1.523, 3.77, 9.608], [8.499, 0.38, 6.372], [6.005, 5.307, 7.964], [9.253, 5.872, 6.907], [6.71, 1.939, 11.998], [6.918, 3.69, 9.895], [2.183, 1.842, 8.152], [8.112, 10.235, 7.815], [0.698, 2.908, 6.232], [6.058, 9.045, 9.224], [9.8, 2.844, 7.079], [9.418, 5.726, 10.7], [1.03, 2.245, 9.197], [5.594, 0.103, 7.345], [2.699, 3.508, 11.835], [8.992, 0.75, 11.514], [1.512, 9.627, 7.821], [6.35, 8.438, 10.683], [10.091, 1.973, 8.416], [9.131, 7.079, 9.852], [4.306, 3.901, 9.658], [7.318, 10.379, 5.36], [6.94, 0.919, 9.721], [2.896, 4.258, 10.386], [6.776, 9.69, 11.676], [7.854, 5.862, 6.074], [1.434, 7.113, 6.057], [0.606, 9.906, 12.194], [2.951, 8.405, 9.725], [1.994, 0.681, 5.792], [9.397, 4.352, 7.445], [0.578, 8.324, 11.84], [0.098, 0.866, 11.773], [1.452, 3.388, 12.909], [1.176, 9.396, 17.22], [4.979, 7.676, 11.206], [5.011, 2.874, 6.157], [5.503, 6.865, 5.856], [4.252, 7.87, 5.864], [7.666, 7.518, 10.453], [2.209, 7.845, 11.998], [0.938, 1.282, 10.461], [9.069, 6.907, 8.17], [4.816, 9.271, 5.148], [10.339, 8.097, 10.359], [2.999, 5.872, 10.549], [7.106, 3.432, 11.486], [2.5, 8.381, 8.213], [2.096, 2.129, 6.548], [8.59, 2.023, 6.349], [3.367, 7.405, 10.92], [5.71, 4.23, 5.576], [5.738, 3.947, 8.84], [9.404, 5.055, 12.185], [8.648, 3.634, 11.882], [7.387, 0.65, 11.265], [2.007, 3.767, 14.357], [1.685, 7.072, 7.677], [0.053, 6.23, 5.939], [9.991, 10.393, 6.066], [1.025, 9.971, 6.291], [6.161, 4.557, 12.187], [6.66, 10.376, 8.527], [6.28, 5.552, 6.363], [3.852, 8.416, 7.331], [5.303, 1.534, 5.275], [3.381, 3.003, 6.123], [5.571, 2.79, 7.701], [1.128, 8.597, 5.462], [0.579, 1.991, 12.875], [5.718, 0.02, 5.722], [2.946, 6.941, 5.372], [3.06, 2.828, 19.12], [6.351, 6.661, 20.716], [6.428, 9.148, 23.032], [1.215, 5.275, 21.124], [4.648, 7.834, 20.932], [6.426, 3.901, 23.033], [4.106, 9.067, 17.072], [8.179, 3.575, 24.844], [8.178, 8.826, 24.845], [4.676, 5.015, 23.327], [8.627, 8.285, 15.415], [1.132, 10.496, 21.16], [9.871, 1.282, 20.709], [9.927, 9.149, 23.028], [1.185, 1.132, 24.792], [8.177, 10.264, 23.318], [8.222, 4.014, 19.644], [2.951, 1.422, 20.686], [9.896, 6.689, 20.642], [9.93, 1.174, 22.837], [4.679, 1.132, 24.791], [2.924, 3.902, 23.034], [8.129, 2.569, 21.006], [9.903, 5.184, 19.264], [4.678, 10.262, 23.319], [1.124, 3.35, 17.389], [1.175, 3.572, 24.852], [6.51, 5.104, 19.452], [4.746, 4.682, 17.608], [6.427, 6.425, 22.842], [2.927, 7.678, 24.423], [8.258, 5.291, 21.241], [2.926, 2.426, 24.419], [1.134, 3.929, 19.352], [9.928, 2.428, 24.42], [6.434, 6.454, 14.605], [4.581, 9.248, 19.414], [1.173, 8.826, 24.846], [1.177, 5.013, 23.326], [1.13, 9.229, 19.451], [10.187, 0.163, 19.01], [2.93, 1.179, 22.831], [8.18, 0.064, 21.162], [2.826, 6.67, 20.79], [4.673, 3.573, 24.847], [4.714, 3.984, 19.566], [3.983, 6.538, 17.718], [9.93, 3.898, 23.032], [8.17, 1.136, 24.789], [1.153, 7.834, 20.985], [1.183, 6.385, 24.795], [1.176, 10.265, 23.318], [8.013, 7.669, 20.351], [2.932, 6.428, 22.839], [2.926, 9.153, 23.037], [9.927, 6.424, 22.842], [8.179, 6.384, 24.797], [1.166, 2.501, 20.793], [6.486, 1.228, 20.744], [6.425, 1.175, 22.833], [4.678, 8.822, 24.845], [6.428, 7.676, 24.424], [4.573, 5.264, 21.164], [6.492, 2.58, 19.029], [9.928, 7.681, 24.421], [2.905, 7.914, 19.042], [5.405, 1.569, 16.468], [6.425, 2.427, 24.417], [8.179, 5.014, 23.324], [4.677, 6.382, 24.801], [4.73, 10.462, 21.134], [4.77, 2.465, 20.946], [3.233, 3.372, 16.31], [10.145, 7.905, 18.971], [0.449, 4.661, 12.566], [7.942, 6.155, 16.786], [7.933, 0.103, 16.974], [9.786, 2.676, 19.103], [6.815, 1.442, 17.44], [2.976, 6.162, 16.155], [5.455, 5.295, 13.733], [3.96, 6.063, 13.284], [1.711, 6.445, 14.194], [6.211, 0.058, 18.951], [10.434, 7.448, 12.989], [2.489, 0.98, 16.015], [10.275, 1.54, 17.096], [8.07, 8.373, 18.039], [8.576, 5.636, 13.456], [8.63, 6.564, 15.213], [5.706, 7.602, 18.631], [8.009, 2.667, 16.954], [10.286, 6.084, 15.53], [2.635, 9.724, 16.262], [2.911, 5.402, 19.146], [5.1, 3.96, 14.767], [2.434, 8.88, 14.769], [2.912, 10.489, 19.23]]}, "structure_after_r2SCAN": {"cell_angstrom": [10.5, 10.5, 30.0], "elements": "O Si O Si O O O O O O Si O Si O O O O Si O Si O O O Si O O Si O O O O Si Si Si O O Si O Si O O O O O O O Si Si Si O Si O Si Si O Si O O O O Si O Si Si O O O O O O Si O O Hf O O O O O O O Hf O O Hf O O Hf Hf Hf Hf O O O O O Hf O O O O O Hf O Hf Hf Hf O Hf O Hf Hf O O O Hf O Hf Hf O O O O Hf O O O O O O Hf O O Hf O O Hf O O Hf Hf O O O Pm O O O O O Mo O Mo O Pm O O O Pm Pm O Mo O O O Mo O O O O", "tags": "10001100010110110101101110011001111100011100111000100111100001000000010011211212221112221112221121211221212112211211211221221222211222112112221111111111111111111111111111", "positions_angstrom": [[1.505, 3.756, 9.597], [8.499, 0.38, 6.372], [6.005, 5.307, 7.964], [9.253, 5.872, 6.907], [6.732, 1.896, 12.007], [6.906, 3.672, 9.899], [2.183, 1.842, 8.152], [8.112, 10.235, 7.815], [0.698, 2.908, 6.232], [6.08, 9.028, 9.209], [9.8, 2.844, 7.079], [9.431, 5.69, 10.666], [1.026, 2.227, 9.193], [5.594, 0.103, 7.345], [2.712, 3.458, 11.789], [9.004, 0.692, 11.492], [1.512, 9.627, 7.821], [6.348, 8.406, 10.666], [10.091, 1.973, 8.416], [9.13, 7.058, 9.851], [4.302, 3.89, 9.635], [7.318, 10.379, 5.36], [6.932, 0.907, 9.727], [2.891, 4.237, 10.358], [6.778, 9.652, 11.664], [7.854, 5.862, 6.074], [1.434, 7.113, 6.057], [0.616, 9.857, 12.194], [2.94, 8.389, 9.726], [1.994, 0.681, 5.792], [9.397, 4.352, 7.445], [0.572, 8.268, 11.863], [0.111, 0.808, 11.738], [1.464, 3.336, 12.86], [1.067, 9.27, 17.081], [4.972, 7.648, 11.177], [5.011, 2.874, 6.157], [5.503, 6.865, 5.856], [4.252, 7.87, 5.864], [7.657, 7.472, 10.446], [2.192, 7.765, 11.988], [0.946, 1.222, 10.424], [9.069, 6.907, 8.17], [4.816, 9.271, 5.148], [10.325, 8.073, 10.378], [2.987, 5.848, 10.507], [7.12, 3.387, 11.484], [2.5, 8.381, 8.213], [2.096, 2.129, 6.548], [8.59, 2.023, 6.349], [3.36, 7.372, 10.91], [5.71, 4.23, 5.576], [5.738, 3.947, 8.84], [9.424, 5.0, 12.137], [8.679, 3.577, 11.824], [7.396, 0.61, 11.261], [2.021, 3.72, 14.299], [1.685, 7.072, 7.677], [0.053, 6.23, 5.939], [9.991, 10.393, 6.066], [1.025, 9.971, 6.291], [6.186, 4.49, 12.225], [6.66, 10.376, 8.527], [6.28, 5.552, 6.363], [3.852, 8.416, 7.331], [5.303, 1.534, 5.275], [3.381, 3.003, 6.123], [5.571, 2.79, 7.701], [1.128, 8.597, 5.462], [0.584, 1.953, 12.82], [5.718, 0.02, 5.722], [2.946, 6.941, 5.372], [2.929, 2.494, 19.0], [6.215, 6.334, 20.572], [6.294, 8.817, 22.888], [1.085, 4.947, 20.986], [4.517, 7.51, 20.78], [6.292, 3.57, 22.89], [3.99, 8.874, 16.971], [8.044, 3.244, 24.7], [8.044, 8.496, 24.701], [4.542, 4.685, 23.183], [8.656, 8.101, 15.438], [0.996, 10.166, 21.021], [9.745, 0.971, 20.585], [9.793, 8.818, 22.885], [1.05, 0.802, 24.648], [8.042, 9.933, 23.175], [8.094, 3.7, 19.51], [2.828, 1.096, 20.554], [9.752, 6.38, 20.479], [9.796, 0.844, 22.694], [4.544, 0.802, 24.647], [2.79, 3.572, 22.89], [8.001, 2.258, 20.872], [9.777, 4.872, 19.122], [4.544, 9.932, 23.176], [1.046, 2.992, 17.246], [1.041, 3.242, 24.708], [6.366, 4.77, 19.303], [4.555, 4.321, 17.466], [6.293, 6.095, 22.698], [2.792, 7.348, 24.28], [8.118, 4.985, 21.094], [2.792, 2.095, 24.275], [1.015, 3.604, 19.214], [9.793, 2.098, 24.276], [6.408, 6.306, 14.603], [4.451, 8.944, 19.266], [1.039, 8.495, 24.702], [1.043, 4.683, 23.183], [0.988, 8.914, 19.296], [10.064, -0.13, 18.892], [2.796, 0.848, 22.688], [8.055, -0.259, 21.021], [2.682, 6.352, 20.651], [4.539, 3.242, 24.704], [4.573, 3.656, 19.432], [3.87, 6.212, 17.606], [9.796, 3.567, 22.889], [8.036, 0.805, 24.645], [1.011, 7.511, 20.824], [1.049, 6.055, 24.652], [1.042, 9.934, 23.175], [7.863, 7.346, 20.188], [2.798, 6.098, 22.696], [2.792, 8.823, 22.893], [9.793, 6.094, 22.698], [8.045, 6.054, 24.654], [1.04, 2.178, 20.658], [6.367, 0.894, 20.599], [6.291, 0.845, 22.689], [4.544, 8.492, 24.701], [6.294, 7.346, 24.28], [4.435, 4.94, 21.02], [6.424, 2.239, 18.859], [9.793, 7.35, 24.277], [2.775, 7.598, 18.891], [5.318, 1.285, 16.319], [6.291, 2.097, 24.273], [8.045, 4.684, 23.18], [4.543, 6.052, 24.658], [4.599, 10.138, 20.997], [4.67, 2.141, 20.792], [3.125, 3.045, 16.182], [9.985, 7.621, 18.814], [0.477, 4.625, 12.52], [7.973, 5.925, 16.731], [7.799, -0.289, 16.932], [9.666, 2.375, 18.977], [6.725, 1.116, 17.292], [2.888, 6.004, 16.027], [5.38, 5.191, 13.737], [3.918, 6.008, 13.242], [1.716, 6.302, 14.095], [6.059, -0.258, 18.814], [10.433, 7.378, 12.999], [2.482, 0.775, 15.8], [10.146, 1.234, 17.069], [7.904, 8.054, 17.92], [8.587, 5.548, 13.413], [8.693, 6.391, 15.182], [5.597, 7.292, 18.466], [7.984, 2.265, 16.755], [10.351, 5.915, 15.446], [2.551, 9.524, 16.125], [2.766, 5.074, 19.017], [4.956, 3.857, 14.742], [2.339, 8.629, 14.661], [2.78, 10.176, 19.111]]}, "notes_on_the_results": {"known_limit": "Where our DFT code holds a lanthanide's 4f shell in the core, it uses pslibrary's PAW files with an added f projector. That projector was set by agreement with VASP, so a repeat in VASP isn't wholly independent. "}, "run_times": ["melt and quench of 2 cells with the learned potential PET-MAD, 64 runs (170 atoms): 2,472 to 7,018 s each on 4 vCPUs (AMD EPYC, Intel Xeon).", "r²SCAN relaxation in our DFT code, 126 runs (170 atoms): 130 to 1,284 s each on 16 vCPUs (AMD EPYC, Intel Xeon).", "HSE06 single point in our DFT code, 4 runs (170 atoms): 498 to 1,972 s each on 16 vCPUs (AMD EPYC, Intel Xeon)."]}